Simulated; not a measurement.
{"formula": "Na2UZrN4", "space_group": "P2/m", "property": "effective masses", "method": {"name": "r²SCAN without spin–orbit coupling or phonons, as the bare bands' conductivity masses, averaged over each edge's carriers at 300 K", "program": "The DFT code and BoltzTraP2 26.3.1", "known_error": "We have no test on f bands, whose masses depend strongly on the functional."}, "notes": ["A carrier's mass is the harmonic mean over directions.", "The distance to the next band is the least at one k-point, among the states within 0.1 eV of the edge.", "In reality an actinide's 5f bands are much changed by spin–orbit coupling and by correlation, which are left out, so the figures for any edge that is made of them are only a rough guide.", "Coordinates of k are in the reciprocal axes of the conventional cell.", "The remaining notes are on the crystal's structure and ground state.", "In our tests against measurement, r²SCAN bound U₂N₃ too strongly, by 0.12 to 0.15 eV per atom, though it had UN's formation energy right.", "The gap in r²SCAN is typically 20 to 30% too narrow, by our tests.", "With spin–orbit coupling a gap in r²SCAN is usually too narrow, so it needn't be nearer the real one than the gap without."], "caution": "Some of these results are doubtful; see the notes after them.", "values": {"electron_mass_mₑ": 2.3, "electron_masses_by_direction_mₑ": {"along b": 1.3, "at 9° from a": 2.4, "at 9° from the normal to the ab plane": 9.3}, "electron_density_of_states_mass_mₑ": 2.5, "effective_density_of_conduction_states_at_300_K_per_cm3": 9.8e+19, "conduction_bottom_at": "zone-boundary point k = (0.5, 0, −0.5)", "distance_to_the_next_conduction_band_eV": 0.45, "hole_mass_mₑ": 1.1, "hole_masses_by_direction_mₑ": {"at 5° from a": 0.74, "along b": 0.91, "at 5° from the normal to the ab plane": 3.5}, "hole_density_of_states_mass_mₑ": 1.3, "effective_density_of_valence_states_at_300_K_per_cm3": 3.8e+19, "valence_top_at": "zone-boundary point k = (0.5, 0.5, 0)", "distance_to_the_next_valence_band_eV": 0.44}, "structure": {"cell": {"a": 5.756, "b": 3.428, "c": 5.926, "beta": 108.19}, "sites": [["Na", "1a", 0, 0, 0], ["Na", "1e", 0.5, 0.5, 0], ["U", "1f", 0, 0.5, 0.5], ["Zr", "1g", 0.5, 0, 0.5], ["N", "2m", 0.2235, 0, 0.6892], ["N", "2n", 0.2613, 0.5, 0.313]], "relaxed_in": "r²SCAN", "starting_structure": "a calculated one from the Alexandria database"}, "ground_state": {"method": "r²SCAN", "program": "dft", "energy_above_hull_meV_per_atom": 0, "magnetic_order": "none"}, "notes_on_the_results": {"notes": ["HSE06 puts the valence top at zone-boundary point k = (0.5, 0, 0), so the holes' masses may differ from these.", "The gap of these bands, 1.12 eV, is well under HSE06's with spin–orbit coupling, 2.01, so their edges may be other states than the real ones, or have other shapes."]}, "run_times": {"this_property": ["r²SCAN single point with band energies (8 atoms, 80 k-points, bands at 134 k-points): 11 s on 4 vCPUs (Intel Xeon).", "r²SCAN single point with band energies, 4 runs (8 atoms, 80 k-points): from 5 s (bands at 320 k-points) to 9 s (bands at 294 k-points) on 16 vCPUs (Intel Xeon), summing to 28 s.", "BoltzTraP2, band interpolation and Boltzmann transport (8 atoms, 3 bands, 650 irreducible k-points): 8 s on 4 vCPUs (AMD EPYC).", "Together these used 8.7 vCPU-minutes."]}}